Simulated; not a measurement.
{"formula": "CaRhIr2Ga4", "space_group": "R-3m", "property": "relaxed structure and formation energy", "method": {"name": "r²SCAN", "program": "dft", "known_error": "On alloys and other crystals with few anions or none in our tests, it missed measured formation enthalpies by 0.05 eV per atom and volumes by 1.5% on average. Its competing phases and elements may have used any of our builds. Put on one zero, their energies agreed within 0.13 meV per atom in nine of ten, but about one magnetic run in fifty ended in another state."}, "notes": ["A learned potential took the relaxation's first steps, and DFT finished it. No distortion of lower symmetry was looked for, except any that an order of spins or orbitals brings, so the crystal may be unstable against one.", "The values with spin–orbit coupling rest on a further run, with no atom moved. All the others leave it out.", "The hull is built from a list of measured and predicted phases of these elements, in the same method. Most of those were relaxed by a learned potential and then loosely by DFT, which in a few left the potential's cell as it was.", "In our tests the cohesive energies of 22 transition metals missed by 0.4 eV per atom on average, and a compound carries its elements' errors in proportion.", "The states at the Fermi level are averaged over about 0.1 eV.", "A label such as Ga1 counts that element's sites, in the structure's order.", "The formation energy is relative to fcc Ca, fcc Rh, fcc Ir and α-Ga.", "Our list of phases has no other structure of this formula, so none was compared."], "structure": {"cell": {"a": 4.205, "c": 26.245}, "sites": [["Ca", "3a", 0, 0, 0], ["Rh", "3b", 0, 0, 0.5], ["Ir", "6c", 0, 0, 0.236], ["Ga", "6c", 0, 0, 0.1324], ["Ga", "6c", 0, 0, 0.4032]], "relaxed_in": "r²SCAN", "before_relaxation": {"source": "a calculated one from the Alexandria database", "space_group": "R-3m", "cell": {"a": 4.257, "c": 26.083}, "sites": [["Ca", "3a", 0, 0, 0], ["Rh", "3b", 0, 0, 0.5], ["Ir", "6c", 0, 0, 0.2375], ["Ga", "6c", 0, 0, 0.1315], ["Ga", "6c", 0, 0, 0.4013]]}}, "values": {"formation_energy_eV_per_atom": -0.609, "energy_above_hull_meV_per_atom": 52, "cohesive_energy_eV_per_atom": 4.75, "band_gap_eV": 0.0, "states_at_fermi_level_per_eV_per_atom": 0.37, "unenhanced_sommerfeld_coefficient_mJ_per_K2_per_mol_of_atoms": 0.88, "density_g_per_cm3": 9.99, "volume_Å3_per_atom": 16.75, "magnetic_order": "none", "formation_energy_with_spin_orbit_eV_per_atom": -0.6, "band_gap_with_spin_orbit_eV": 0.0, "states_at_fermi_level_with_spin_orbit_per_eV_per_atom": 0.35, "dimensions_of_bonding": 3, "is_polar": false, "nearest_neighbours_Å": {"Ir–Ga": 2.53, "Rh–Ga": 2.54, "Ca–Ga": 3.04}, "neighbours": {"Ca": "6 Ga at 3.04 Å and 6 Ir at 3.52 Å [2 more Ga at 3.47 Å]", "Rh": "8 Ga (2 at 2.54 and 6 at 2.59 Å) and 6 Ir at 3.03 Å", "Ir": "7 Ga (3 at 2.53, 3 at 2.60 and 1 at 2.72 Å), 3 Rh at 3.03 Å and 3 Ca at 3.52 Å", "Ga1": "3 Rh at 2.59 Å, 4 Ir (3 at 2.60 and 1 at 2.72 Å) and 6 Ga (3 at 2.93 and 3 at 3.02 Å)", "Ga2": "3 Ir at 2.53 Å, 1 Rh at 2.54 Å, 3 Ga at 2.93 Å and 3 Ca at 3.04 Å"}, "lowest_mixture_of_other_formulas": [{"formula": "CaIr2Ga2", "space_group": "P4/nmm", "share_of_atoms": 0.365, "formation_energy_eV_per_atom": -0.661, "structure_is_from": "OQMD"}, {"formula": "Ca2Ir3Ga9", "space_group": "Cmcm", "share_of_atoms": 0.292, "formation_energy_eV_per_atom": -0.627, "structure_is_by_analogy": true}, {"formula": "RhGa", "space_group": "Pm-3m", "share_of_atoms": 0.25, "formation_energy_eV_per_atom": -0.727, "structure_is_from": "the Materials Project"}, {"formula": "CaIr4Ga4", "space_group": "P4/mmm", "share_of_atoms": 0.094, "formation_energy_eV_per_atom": -0.592, "structure_is_from": "our own calculations"}], "energy_above_that_mixture_meV_per_atom": 52}, "notes_on_the_results": {"notes": ["No lower state came from starting with parallel or opposed spins."]}, "run_times": {"relaxation_and_ground_state": ["The learned potential PET-MAD, first guess at the structure, which DFT may not use (8 atoms): 10 s on 4 vCPUs (AMD EPYC).", "r²SCAN single point, 7 runs (8 atoms): from 14 s (338 k-points, light settings) to 31 s (338 k-points, spin-polarised, light settings) on 4 vCPUs (Intel Xeon), summing to 2.6 min.", "r²SCAN single point, 2 runs (16 atoms, spin-polarised, light settings): 12 s (196 k-points) and 15 s (169 k-points) on 16 vCPUs.", "r²SCAN relaxation (8 atoms, 338 k-points, 4 steps): 9 s on 16 vCPUs (Intel Xeon).", "r²SCAN single point with band energies (8 atoms, 392 k-points, bands at 208 k-points): 14 s on 16 vCPUs (Intel Xeon).", "r²SCAN single point with density of states (8 atoms, 196 k-points, 1,568-point k-mesh for the density of states): 42 s on 4 vCPUs (Intel Xeon).", "r²SCAN+SOC single point with density of states (8 atoms, 196 k-points, 1,568-point k-mesh for the density of states): 29 s on 16 vCPUs (Intel Xeon).", "Together these used 35 vCPU-minutes."]}}